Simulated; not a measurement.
{"formula": "SrLa2F8", "space_group": "Cm", "property": "second-order optical susceptibility", "method": {"name": "r²SCAN perturbation theory to third order, for the electrons at low frequency with the ions held", "program": "The DFT code, with our own scripts for the figures over directions", "known_error": "In our tests on 17 crystals with gaps over 1.5 eV in r²SCAN, a main entry was typically 15% from the one measured with infrared light and at worst 3 times it, in NaNO₂, and small entries were far rougher."}, "notes": ["The response has local fields but no excitons, and keeps r²SCAN's own gap, which is about 7.4 eV on its k-mesh, though a mesh can miss the band edges.", "d is half of χ⁽²⁾, in Voigt's notation with x along a, y along b and z normal to both. Symmetry, and Kleinman's at low frequency, gives the entries that aren't listed, and all change sign in the inverted crystal.", "A powder's d is Kurtz and Perry's root mean square over orientations, which ignores phase matching. The largest d is a size, without its sign.", "Miller's ratio is the powder's d over the cube of the mean linear susceptibility.", "The remaining notes are on the crystal's structure and ground state.", "The gap of a halide in r²SCAN is typically 25 to 35% too narrow, by our tests."], "structure": {"cell": {"a": 7.289, "b": 10.835, "c": 4.458, "beta": 105.52}, "sites": [["Sr", "2a", 0, 0, 0], ["La", "4b", 0.0111, 0.3204, 0.3853], ["F", "2a", 0.3737, 0, 0.0828], ["F", "2a", 0.6507, 0, 0.6872], ["F", "4b", -0.0016, 0.2322, 0.8763], ["F", "4b", 0.1976, 0.1337, 0.4412], ["F", "4b", 0.3141, 0.3656, 0.2851]], "relaxed_in": "r²SCAN", "starting_structure": "a calculated one from the Alexandria database"}, "values": {"powder_d_pm_per_V": 0.1, "largest_d_with_pump_and_harmonic_polarised_alike_pm_per_V": 0.19, "light_polarised_for_that_d": "at θ = 19° from z and φ = 180° from x", "d_pm_per_V": {"d33": 0.14, "d13": -0.09, "d32": 0.08, "d31": -0.03, "d11": 0.03, "d12": -0.01}, "refractive_indices_for_light_polarised": {"at θ = 11° from z and φ = 0° from x": 1.53, "at θ = 79° from z and φ = 180° from x": 1.58, "along b": 1.583}, "miller_ratio_pm_per_V": 0.034}, "ground_state": {"method": "r²SCAN", "program": "dft", "energy_above_hull_meV_per_atom": 72, "magnetic_order": "none"}, "run_times": {"this_property": ["r²SCAN DFPT Raman tensors and χ⁽²⁾ with their ground state (11 atoms, 36 k-points, further k-points of its own for the field's response): 32 s on 16 vCPUs (Intel Xeon)."]}}